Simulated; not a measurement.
{"formula": "CdS", "space_group": "F-43m", "property": "point defect", "of": {"defect": "interstitial Cr"}, "method": {"name": "DD-RSH-CAM supercell at one k-point, with the atoms relaxed from where r²SCAN left them after a search in PBEsol, and corrected for its size, with r²SCAN's changes of energy in a larger supercell of 128 atoms", "program": "Our DFT code for the hybrid's energies, with VASP 6.6.1 for the search and the defect's orbitals, our DFT code for the band gap and the permittivities, and pydefect 0.10.1 for the correction", "known_error": "Only four levels of V to Ni in semiconductors were checked, which were 0.5 eV from measured ones on average and up to 1.2; those tests had no larger supercell and no relaxation in the hybrid. This method failed a later check on impurities of many sorts, though it would have passed without the cases in Ge. It missed 6 of 24 measured levels, and we allowed at most a fifth. With each missed one put at a band edge, it was off by 19% of the gap on average, and a guess of mid-gap by 28%. That leaves out 82 more, which it hadn't settled or hadn't been run for. Of the 17 in hosts other than Ge it missed 3, and was off by 14%, against that guess's 25%. Those checks against measurement, and any on this hybrid's levels in the notes, took its energies from VASP, and weren't repeated with our DFT code's, which are used here."}, "notes": ["Where Cr has a partly filled d or f shell, its levels are less sure, since its starting structures and spins come from semilocal functionals, and a hybrid too can misplace such a shell.", "Only its likeliest places were calculated, so a lower one may have been missed. Only the nearest neighbours are listed, so longer bonds may be left out.", "The remaining notes are on the crystal's structure and ground state.", "The gap in r²SCAN is typically 20 to 30% too narrow, by our tests."], "caution": "Some of these results are doubtful; see the notes after them.", "values": {"host_band_gap_eV": 2.68, "stable_charges": [2, 1, 0], "further_charges_may_be_stable": true, "transition_levels": [{"charges": "+2/+1", "above_valence_band_eV": 1.77, "below_conduction_band_eV": 0.92}, {"charges": "+1/0", "above_valence_band_eV": null, "below_conduction_band_eV": null}], "capture_of_a_carrier": {"charge_before": 1, "captures": "hole", "zero_phonon_line_eV": 1.77, "relaxation_energy_eV": 0.56, "mean_phonon_energy_meV": 31, "huang_rhys_factor": null, "classical_barrier_to_nonradiative_capture_eV": null, "emission_peak_if_radiative_eV": 1.2, "emission_width_at_300_K_eV": 0.42}}, "structure": {"cell": {"a": 5.878}, "sites": [["Cd", "4a", 0, 0, 0], ["S", "4c", 0.25, 0.25, 0.25]], "relaxed_in": "r²SCAN", "starting_structure": "a measured one from the Crystallography Open Database"}, "ground_state": {"method": "r²SCAN", "program": "our DFT code", "energy_above_hull_meV_per_atom": 0, "magnetic_order": "none"}, "notes_on_the_results": {"notes": ["Charges from +4 to 0 were calculated, in a supercell of 54 atoms whose images lie 12.5 Å apart. There, at one mean-value k-point, away from Γ, VASP relaxed 32 defect structures with PBEsol, and then, with r²SCAN, the best at each charge that the defect held. A relaxation stops, often at its first step in the second functional, once it is predicted to gain under 4 meV more in the first or 8 meV in the second, and that gain is counted. One that runs out of steps may have up to 50 meV left. The size correction (after Kumagai and Oba) uses a static permittivity of 9.1.", "VASP then relaxed the perfect cell and five of the defect's structures in DD-RSH-CAM, on the same lattice. The perfect cell's atoms hardly moved. The valence-band top is the perfect cell's highest level, moved by r²SCAN's step from its k-point to the true top, and the gap of 2.7 eV is DD-RSH-CAM's by our DFT code. DD-RSH-CAM's share of exact exchange falls from 100% at short range to 18% at long range, which is the inverse of the crystal's electronic permittivity, and is half way between at 0.4 Å. Our DFT code then relaxed each of VASP's DD-RSH-CAM supercells further, with its own PAW files, starting from VASP's spins, and sought no other spin. The hybrid's structures, energies and forces, the potentials for its size corrections and the perfect cell's moves, gain and levels are all our DFT code's. VASP's runs give only the shapes and heights of the defect's orbitals, which decide whether a state counts, and the atoms' shares of the spin.", "With r²SCAN, VASP also relaxed the states that are stable or nearly so in a larger supercell, of 128 atoms whose images lie 16.6 Å apart, and corrected them likewise. That changed their energies by −0.07 eV at +3, 0.00 eV at +2 and +0.01 eV at +1. DD-RSH-CAM wasn't run in that cell, and its energies at those charges are given the same changes.", "As the Fermi level rises through the gap, the defect's charge goes from +2 to +1, then 0. (+2/+1) lies 1.77 eV above the valence-band top and 0.92 eV below the conduction-band bottom. (+1/0) isn't settled: at a charge of 0, a further electron may well be held like the one before it, but this method can't show by how much. It isn't known whether the defect can turn negative.", "Counting from the valence-band top, the study from r²SCAN's energies, in HSE06's gap of 2.1 eV, has (+3/+2) at 0.25 eV; (+2/+1) at 1.05 eV; (+1/0) not settled. That puts (+3/+2) 1.86 eV and (+2/+1) 1.06 eV below HSE06's conduction-band bottom.", "At a charge of +2, with four unpaired electrons and 98% of the atoms' spin on one Cr, it has 4 S at 2.41 to 2.50 Å. At a charge of +1, with five unpaired electrons and 98% of the atoms' spin on one Cr, it has 4 S at 2.54 Å and 6 Cd at 3.07 Å.", "At a charge of +1 the defect can capture a hole from the valence-band top, which frees 1.77 eV. The atoms then move, and give 0.56 eV to phonons, so the emission peaks at 1.20 eV. Of that relaxation, 0.17 eV is the correction for the cell's size, mostly for the ions' polarisation beyond it. The motion and its forces are only those within the cell. By the forces that set off that motion, the phonons' mean energy is 31 meV. That makes the band 0.31 eV wide at half its height in the cold, and 0.42 eV at 300 K. The classical barrier to capture and the Huang–Rhys factor are too sensitive to the small forces that were left on the initial structure to be given. Any error in DD-RSH-CAM's gap passes into these energies. Stiff modes rule the phonons' mean energy, so a Huang–Rhys factor made from it would be a lower bound. This isn't the light of a transition within Cr's own d or f shells, which wasn't calculated. This hybrid's light wasn't checked against measurement.", "These further numbers aren't settled. By DD-RSH-CAM's own states, at +4, +3, +2, +1 and 0, (+1/0) lies 1.37 eV inside the conduction band.", "Another form of this crystal is 3 meV per atom lower, so this one may be unstable to a distortion that this supercell can't hold.", "The functionals r²SCAN, HSE06 and DD-RSH-CAM agree that this defect can turn positive (a donor level), but not on its charges: in r²SCAN and HSE06 it is stable at a charge of +3, +2, +1 and 0; in DD-RSH-CAM at +2, +1 and 0. A level counts here however deep it is, and needn't dope the crystal. Further charges may be stable in each. Of the levels that can be compared, (+2/+1) differs most: r²SCAN, HSE06 and DD-RSH-CAM put it 50%, 52% and 66% of the way up their gaps, and differ by 16% of the gap. Levels that aren't settled in r²SCAN, HSE06 or DD-RSH-CAM are left out of this comparison, and the functionals may differ more on those. These results aren't independent: each hybrid starts from r²SCAN's structures and spins and tries no other charge, and r²SCAN takes HSE06's band edges."]}, "run_times": {"this_property": ["Our DFT code, r²SCAN DFPT permittivity and Born charges with their ground state (2 atoms, 7×7×7 k-mesh, 9×9×9 k-mesh for the density and further k-points of its own for the field's response): 16 s on 4 vCPUs (AMD EPYC).", "Our DFT code, RPA@r²SCAN dielectric matrix at one q-point with its ground state (2 atoms, 2×2×2 k-mesh, 456 empty bands, 150 eV screening cutoff): 3 s on 4 vCPUs (AMD EPYC).", "Our DFT code, DD-RSH-CAM single point (2 atoms, 6×6×6 k-mesh): 5 s on 16 vCPUs (AMD EPYC).", "Our DFT code, r²SCAN single point (2 atoms, 6×6×6 k-mesh): 3 s on 4 vCPUs (AMD EPYC).", "Our DFT code, HSE06 single point (2 atoms, 6×6×6 k-mesh): 4 s on 16 vCPUs (AMD EPYC).", "Our DFT code, r²SCAN single point with band energies (2 atoms, 7×7×7 k-mesh, bands at 4 k-points): 4 s on 4 vCPUs (AMD EPYC).", "Our DFT code, r²SCAN DFPT Γ-point phonons, permittivity and Born charges with their ground state (2 atoms, 7×7×7 k-mesh, 9×9×9 k-mesh for the density and further k-points of its own for the field's response): 11 s on 4 vCPUs (AMD EPYC).", "pydefect, finite-size charge corrections, 44 runs: 1 to 4 s each on 4 vCPUs, summing to 1.9 min.", "Our DFT code, DD-RSH-CAM single point of a supercell, 2 runs (1 k-point): 3.9 min (54 atoms) and 17 min (55 atoms, spin-polarised) on 4 vCPUs (Intel Xeon).", "Our DFT code, DD-RSH-CAM further relaxation of a supercell's atoms, 6 runs (1 k-point): from 6.9 min (54 atoms, 1 step) to 2.9 h (55 atoms, spin-polarised, 3 steps) on 4 vCPUs (Intel Xeon), summing to 6.3 h.", "Its runs, timed or not, include those on the perfect crystal, and the semilocal search for the defect's structures."]}}